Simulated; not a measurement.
{"formula": "EuNpO3", "space_group": "Pnma", "property": "magnetic ground state among collinear orders", "method": {"name": "r²SCAN+U (U = 1 eV on Np)", "program": "dft", "known_error": "Our tests don't give its error for the magnetic order of a compound of Np or Pu, and it can choose the wrong order, or give one to a crystal that really has none."}, "notes": ["The moments are spins alone, and a site's is that within a sphere whose radius is about 0.4 of its atom's shortest bond.", "A label such as O1 counts that element's sites, in the structure's order.", "The values with spin–orbit coupling rest on a further run, with no atom moved and the spins started along c. All the others leave it out. A small change in an actinide's spin doesn't show that the coupling matters little.", "r²SCAN can make the volume of a compound of divalent Eu 5% too small.", "The moments on neptunium are the spins alone, without the orbital moment, which opposes the spin and is usually as large or larger. The real moments on neptunium, and their order, may be quite different, or they may vanish.", "r²SCAN puts europium's filled 4f states too high, so the real gap may be much wider than r²SCAN's.", "The ground state's two gaps alone don't show whether spin–orbit coupling has inverted the bands.", "With spin–orbit coupling a gap in r²SCAN+U is usually too narrow, unless the bands are inverted, so it needn't be nearer the real one than the gap without."], "caution": "Some of these results are doubtful; see the notes after them.", "structure": {"cell": {"a": 6.144, "b": 8.565, "c": 5.947}, "sites": [["Eu", "4c", 0.0513, 0.25, 0.4826], ["Np", "4a", 0, 0, 0], ["O", "4c", 0.4467, 0.25, 0.6232], ["O", "8d", 0.1994, 0.5668, 0.6975]], "relaxed_in": "r²SCAN+U (U = 1 eV on Np)", "starting_structure": "a calculated one from the Materials Project"}, "values": {"magnetic_order": "ferromagnetic", "kind_of_order_is_decided_in_this_method": true, "net_moment_μB_per_formula_unit": 10.0, "magnetisation_T": 1.49, "site_moments_μB": {"Eu": 6.61, "Np": 2.73, "O1": -0.05, "O2": -0.05}, "with_spin_orbit": {"sizes_of_spin_moments_μB": {"Eu": 6.59, "Np": 2.59}, "net_spin_moment_μB_per_formula_unit": 9.84}, "without_it_on_the_same_k_points": {"sizes_of_spin_moments_μB": {"Eu": 6.61, "Np": 2.73}, "net_spin_moment_μB_per_formula_unit": 10.0}, "list_of_orders": [{"order": "parallel spins", "energy_meV_per_magnetic_atom": 0}, {"order": "spins opposed in 1/6 of the Np–Np pairs at 4.28 Å, none at 5.95 Å and none at 6.14 Å", "energy_meV_per_magnetic_atom": 11.4}, {"order": "spins opposed in 1/3 of the Np–Np pairs at 4.28 Å, all at 5.95 Å and none at 6.14 Å", "energy_meV_per_magnetic_atom": 12.2}, {"order": "spins opposed in 1/3 of the Np–Np pairs at 4.28 Å, all at 5.95 Å and all at 6.14 Å", "energy_meV_per_magnetic_atom": 16.9}, {"order": "spins opposed in all of the Np–Np pairs at 4.28 Å, none at 5.95 Å and none at 6.14 Å", "energy_meV_per_magnetic_atom": 24}, {"order": "Eu opposed to Np", "energy_meV_per_magnetic_atom": 44}]}, "ground_state": {"method": "r²SCAN+U", "program": "dft", "energy_above_hull_meV_per_atom": 22}, "notes_on_the_results": {"notes": ["By their coarse meshes of k-points, the list's energies can be several meV off.", "The pairs of Np spins that O bridges at over 140° are Np–O–Np at 4.28 Å (143°).", "This is the lowest state found from 13 collinear starts. The list's distances and energies, per Eu or Np atom, are from rougher runs with fewer k-points, on the structure relaxed from parallel spins. With the two compared states relaxed and with the full k-points, the best other state lies 10.7 meV per Eu or Np atom higher. The list leaves out further states, from +22 up.", "The electrons with a U may settle in several states, and this is the lowest that a search found in this cell."]}}